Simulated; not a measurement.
{"formula": "InGa2Te3", "space_group": "C2/m", "property": "self-trapping of a carrier as a small polaron", "of": {"carrier": "electron"}, "method": {"name": "r²SCAN+rVV10 supercell at one k-point, searched from several distortions in PBEsol, with the carrier's self-interaction avoided by taking its energy from an orbital of the distorted, neutral cell and its forces from a run with a twentieth of it, and corrected for the cell's size", "program": "VASP 6.6.1, with our DFT code for the permittivities, and pydefect 0.10.1 for the correction", "known_error": "In 34 cases in oxides and halides, of which only three were free holes, it agreed with measurement on whether a carrier traps itself."}, "notes": ["A starting distortion around a single atom was calculated for Ga and In, and for no other element.", "Only a few of the crystal's bonds and sites were distorted, so a trap elsewhere isn't ruled out.", "The values leave out spin–orbit coupling.", "The remaining notes are on the crystal's structure and ground state.", "The gap in r²SCAN+rVV10 is typically 20 to 30% too narrow, by our tests."], "structure": {"cell": {"a": 17.896, "b": 4.152, "c": 10.808, "beta": 105.94}, "sites": [["In", "4i", 0.1398, 0, 0.4216], ["Ga", "4i", 0.243, 0, 0.2928], ["Ga", "4i", 0.4387, 0, 0.9159], ["Te", "4i", 0.1509, 0, 0.0534], ["Te", "4i", 0.1604, 0, 0.6903], ["Te", "4i", 0.4665, 0, 0.6842]], "relaxed_in": "r²SCAN+rVV10", "starting_structure": "a calculated one, made by putting other elements into a structure from the Materials Project or the Crystallography Open Database and relaxing it with the learned potential PET-OMat"}, "values": {"trapping_energy_eV": 0.0}, "ground_state": {"method": "r²SCAN+rVV10", "program": "our DFT code", "energy_above_hull_meV_per_atom": 18, "magnetic_order": "none"}, "notes_on_the_results": {"notes": ["The supercell has 48 atoms, and its images lie 10.9 Å apart. In that cell, at one mean-value k-point, away from Γ, VASP relaxed six starting distortions with PBEsol, in which none bound the electron, and then the likeliest of them with r²SCAN+rVV10. In r²SCAN+rVV10, at that k-point, the undistorted cell's lowest empty orbital is 44% on Te, 42% on Ga and 14% on In, counting only what lies within spheres about the atoms, which would miss much of it if it is s-like.", "No self-trapped electron was found. Held on and around one Ga (one with 3 Te neighbours), it costs 0.21 eV more than a free electron at the conduction-band bottom, and is on the verge of spreading out. So the trapping energy is given as 0. A large polaron, wider than the cell, isn't ruled out."]}, "run_times": {"this_property": ["Our DFT code, r²SCAN single point, 2 runs (12 atoms): 10 s (24 k-points) and 35 s (120 k-points) on 4 vCPUs (Intel Xeon).", "Our DFT code, r²SCAN single point with band energies, 4 runs (12 atoms, 24 k-points): from 15 s (bands at 12 k-points) to 30 s (bands at 41 k-points) on 4 vCPUs (Intel Xeon), summing to 86 s.", "Our DFT code, r²SCAN DFPT Γ-point phonons, permittivity and Born charges with their ground state (12 atoms, 60 k-points, further k-points of its own for the field's response): 2.4 min on 16 vCPUs (AMD EPYC).", "pydefect, finite-size charge corrections, 2 runs: 2 to 3 s each on 4 vCPUs (Intel Xeon)."]}}